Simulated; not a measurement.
{"formula": "BaLaMnNbO6", "space_group": "P1", "property": "dielectric response", "method": {"name": "r²SCAN+U (U = 1.7 eV on Mn) finite displacements for the vibrations and the Born charges, by forces and Berry phases, and HSE06 perturbation theory for the electronic permittivity, at 0 K, in its magnetic order", "program": "dft", "known_error": "In our tests of this method on magnetic insulators in which HSE06 gave a value, most of them with a U, the electronic permittivity was typically 5% from the measured one (12 crystals, whose mean errors reached 10%), and the static one typically 7% (15, many measured at room temperature, whose mean errors reached 21%)."}, "notes": ["Perturbation theory here doesn't take r²SCAN with spin, so the electronic permittivity is HSE06's, on the same structure.", "The indices and the reflectance, at normal incidence, hold well below the gap and above the vibrations, and the polarisability is by Clausius and Mossotti's relation. A single permittivity is a mean over directions, and the single index and the reflectance follow from the mean electronic permittivity. The principal indices are listed lowest first, and the birefringence is their spread.", "Tensors have x along a and y in the plane of a and b, and a Born tensor is that of the atom at its site's listed position, with a row for each direction of the field. An element's sites are numbered in the structure's order.", "The listed frequencies are harmonic, at Γ and transverse, with each degenerate set given once. Stability away from Γ wasn't calculated.", "The static permittivity is for a cell that keeps its shape, so it leaves out any part from a piezoelectric strain.", "The remaining notes are on the crystal's structure and ground state.", "In our tests on oxides of divalent Mn or Ni, the gap in r²SCAN with a U was mostly too narrow, by up to 1.8 eV.", "r²SCAN+U can choose the wrong magnetic order, or give one to a crystal that really has none."], "caution": "The crystal's structure or ground state is in some doubt; see the notes after the results.", "structure": {"cell": {"a": 5.767, "b": 5.76, "c": 5.759, "alpha": 90.42, "beta": 119.45, "gamma": 119.49}, "sites": [["Ba", "1a", 0, 0, 0], ["La", "1a", 0.0035, 0.5163, 0.4869], ["Mn", "1a", 0.5026, 0.2529, 0.75], ["Nb", "1a", 0.5025, 0.7498, 0.2528], ["O", "1a", 0.0226, 0.5321, 0.0577], ["O", "1a", 0.4651, 0.5467, 0.5311], ["O", "1a", 0.4629, 0.9168, 0.95], ["O", "1a", 0.4957, 0.4598, 0.0626], ["O", "1a", 0.5923, 0.0866, 0.4827], ["O", "1a", 0.984, 0.9446, 0.4821]], "relaxed_in": "r²SCAN+U (U = 1.7 eV on Mn)", "starting_structure": "a calculated one from the Alexandria database"}, "values": {"static_permittivity": 32.1, "electronic_permittivity": 4.57, "ionic_permittivity": 27.5, "refractive_index": 2.14, "principal_refractive_indices": [2.124, 2.136, 2.156], "birefringence": 0.032, "reflectance_below_the_gap": 0.132, "electronic_polarisability_Å3_per_formula_unit": 17.8, "static_permittivity_tensor": [[36.1, -5.6, 1.7], [-5.6, 28.3, -3.6], [1.7, -3.6, 31.8]], "electronic_permittivity_tensor": [[4.64, 0.02, 0.02], [0.02, 4.56, -0.01], [0.02, -0.01, 4.52]], "born_charges_e": [{"site": "Ba", "mean": 2.74, "tensor": [[2.71, 0.1, 0.08], [0.19, 2.81, 0.05], [0.11, 0.1, 2.7]]}, {"site": "La", "mean": 4.31, "tensor": [[4.6, -0.02, 0.13], [0.35, 4.27, -0.18], [0.14, 0.16, 4.07]]}, {"site": "Mn", "mean": 2.8, "tensor": [[2.71, 0.17, 0.01], [-0.14, 2.83, 0.2], [0.02, -0.08, 2.85]]}, {"site": "Nb", "mean": 6.45, "tensor": [[6.68, 0.18, -0.07], [-0.36, 6.4, 0.07], [-0.14, -0.33, 6.26]]}, {"site": "O1", "mean": -2.69, "tensor": [[-3.31, -0.75, -0.53], [-0.6, -2.21, -0.24], [-0.57, -0.22, -2.54]]}, {"site": "O2", "mean": -2.72, "tensor": [[-2.56, -0.41, 0.14], [-0.32, -2.92, 0.84], [0.18, 0.95, -2.68]]}, {"site": "O3", "mean": -2.72, "tensor": [[-1.88, -0.17, 0.04], [-0.14, -2.87, 0.94], [0.04, 0.91, -3.41]]}, {"site": "O4", "mean": -2.69, "tensor": [[-3.07, 0.74, 0.46], [0.82, -2.59, -0.59], [0.48, -0.56, -2.42]]}, {"site": "O5", "mean": -2.77, "tensor": [[-2.56, 0.42, 0.6], [0.42, -3.35, -0.78], [0.59, -0.69, -2.39]]}, {"site": "O6", "mean": -2.7, "tensor": [[-3.31, -0.27, -0.87], [-0.22, -2.36, -0.31], [-0.85, -0.25, -2.43]]}], "infrared_active_frequencies_cm-1": [102, 110, 121, 126, 137, 139, 148, 164, 195, 200, 219, 231, 241, 252, 306, 307, 320, 333, 391, 400, 412, 484, 486, 510, 527, 542, 735], "permittivity_that_each_adds": [4.16, 0.04, 1.21, 0.51, 1.99, 2.62, 0.59, 1.27, 3.14, 3.29, 2.56, 0.28, 0.25, 0.07, 1.22, 1.15, 1.66, 0.1, 0.04, 0.04, 0.03, 0.12, 0.1, 0.41, 0.34, 0.33, 0.01], "other_optical_frequencies_cm-1": [], "highest_polar_longitudinal_frequency_cm-1": 740}, "ground_state": {"method": "r²SCAN+U", "program": "dft", "energy_above_hull_meV_per_atom": 21, "magnetic_order": "antiferromagnetic"}, "notes_on_the_results": {"notes": ["Of the 27.5 that the ions add to the mean permittivity, 4.16 comes from the vibration at 102 cm⁻¹ (kinetic energy 69% O and 24% La), 3.29 from that at 200 cm⁻¹ (63% Mn and 32% O) and 3.14 from that at 195 cm⁻¹ (59% Mn and 38% O). The polar vibrations' mean frequency, weighted by what each adds and taken over inverse squares, is 158 cm⁻¹.", "The lowest optical vibration's kinetic energy is 69% O and 24% La, and the highest one's 100% O.", "For comparison, the crystal was relaxed again and calculated wholly in PBEsol, with a U of 3.9 eV on Mn. Its volume there is 1.5% smaller. Its gap on the k-mesh is then 2.51 eV. That gives a mean electronic permittivity of 5.32 and a static one of 31.5, with the lowest vibration at 109 cm⁻¹. That relaxation, and any run in PBEsol with phonons or Berry phases, count in this record's times, but not in its values.", "The remaining notes are on the crystal's structure and ground state.", "In rougher runs, whose k-points may differ, another magnetic order lies only 1.7 meV per Mn above the one that is given, and has a gap in r²SCAN+U that is about 0.4 eV narrower."]}, "run_times": {"this_property": ["r²SCAN+U finite-difference Γ-point phonons with their ground state (20 atoms, 60 k-points, spin-polarised): 43 min on 16 vCPUs (Intel Xeon).", "r²SCAN+U single point with Berry-phase polarisation, 61 runs (20 atoms, 75 k-points, spin-polarised): 28 s to 1.7 min each on 16 vCPUs (Intel Xeon), summing to 42 min.", "HSE06 single point (20 atoms, 18 k-points, spin-polarised): 1.9 min on 16 vCPUs (Intel Xeon).", "HSE06 DFPT permittivity and Born charges with their ground state (20 atoms, 18 k-points, further k-points of its own for the field's response, spin-polarised): 13 min on 32 vCPUs (Intel Xeon).", "PBEsol+U single point (20 atoms, 32 k-points, spin-polarised): 25 s on 4 vCPUs (Intel Xeon).", "PBEsol+U single point (20 atoms, 168 k-points, spin-polarised): 28 s on 16 vCPUs (AMD EPYC).", "PBEsol+U relaxation (20 atoms, 32 k-points, spin-polarised, 6 steps): 34 s on 16 vCPUs (Intel Xeon).", "PBEsol+U single point with band energies, 3 runs (20 atoms, 168 k-points, spin-polarised): from 42 s (bands at 15 k-points) to 62 s (bands at 146 k-points) on 16 vCPUs, summing to 2.6 min.", "PBEsol+U DFPT Γ-point phonons, permittivity and Born charges with their ground state (20 atoms, 60 k-points, further k-points of its own for the field's response, spin-polarised): 6.3 min on 16 vCPUs (Intel Xeon).", "Together these used 33 vCPU-hours."]}}